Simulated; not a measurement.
{"formula": "Mg2Rh3In", "space_group": "P4/mmm", "property": "optical response and colour of a metal", "method": {"name": "r²SCAN", "program": "dft", "known_error": "In our tests on 21 metals, its reflectance near 633 nm missed the measured one by 4 percentage points in the median, but by 19 to 28 in copper, TiN and AuAl₂, and in an earlier test by 38 in VN."}, "notes": ["The spectrum is that of independent particles, without local fields or spin–orbit coupling. The free electrons' damping isn't calculated, but taken as 0.1 eV. The transitions between bands are smeared by 0.1 eV, and their lifetimes, which would smooth peaks and dips, are left out.", "A reflectance is a flat surface's at normal incidence, and the colour is that of its mirror reflection in daylight. They and ε are means over polarisations. The film is free-standing and has that mean ε, and the sunlight is AM1.5G. The sphere is far smaller than the wavelength, and a value for a range is a mean over photon energy.", "The lowest plasmon is taken as the first energy at which ε₁ rises through zero with an ε₂ under 2, or under 5 if that zero is sharp. The strongest peak of energy loss can lie far higher. Over 8 eV ε₁ often grazes zero, so the plasmon can be many eV wide, and another zero could have counted. Its energy hasn't been tested against measurement."], "caution": "The crystal's structure or ground state is in some doubt; see the notes after the results.", "structure": {"cell": {"a": 3.138, "c": 9.338}, "sites": [["Mg", "2g", 0, 0, 0.162], ["Rh", "1c", 0.5, 0.5, 0], ["Rh", "2h", 0.5, 0.5, 0.3288], ["In", "1b", 0, 0, 0.5]], "relaxed_in": "r²SCAN", "starting_structure": "a calculated one from the Alexandria database"}, "values": {"unscreened_plasma_energy_of_free_electrons_eV": 5.92, "least_unscreened_plasma_energy_over_polarisations_eV": 5.47, "polarisation_of_plasmon_and_onset": "across c", "lowest_plasmon_eV": 15.43, "interband_onset_eV": null, "reflectance_percent": {"450 nm": 51, "550 nm": 55, "633 nm": 54, "650 nm": 55}, "permittivity_at_633_nm": {"ε1": -3.8, "ε2": 15}, "interband_ε2": {"0.5 eV": 32, "0.75 eV": 21, "1 eV": 17, "1.25 eV": 15, "1.5 eV": 15, "2 eV": 14, "3 eV": 8.8, "5 eV": 8.1}, "plasmonic_quality_−ε1/ε2_at_633_nm": 0.25, "colour_CIELAB": {"L*": 79, "a*": -2, "b*": 4, "C*": 4}, "sunlight_absorbed_by_an_opaque_piece_percent": 38, "daylight_through_a_10_nm_film_percent": 30, "width_of_hyperbolic_range_eV": 0.0, "absorption_of_a_small_sphere_in_water_um2_per_um3": {"400 to 700 nm": 23, "700 to 1350 nm": 7.1}, "mean_interband_ε2_from_800_to_2500_nm": 19}, "ground_state": {"method": "r²SCAN", "program": "dft", "energy_above_hull_meV_per_atom": 29, "magnetic_order": "none"}, "notes_on_the_results": {"notes": ["The free electrons' plasma energy is 5.92 eV (6.1 across c and 5.5 along c). The plasmon is given for light polarised across c, where the crystal conducts best. That polarisation's ε₁ first rises through zero at 4.27 eV, but with an ε₂ of 5.2 that is too damped to count as a plasmon. The lowest zero that is sharp, or has little loss, is the plasmon at 15.43 eV.", "Up to 8 eV, the mean ε₂ of the transitions between bands has a local peak of 8.1 at 5.0 eV. For light polarised across c, the ε₂ of the transitions between bands is already over 1 at 0.3 eV, the lowest energy that is looked at, so no onset is given. A clear window, in which it stays under 1 just above the plasmon, is looked for only where the plasmon lies under 5 eV.", "Between 0.5 and 5 eV, a small sphere of it in water absorbs with its most prominent peak at 4.21 eV, where its cross-section for each volume is 61 μm² per μm³ and ε is −0.14 + 5.1i. The sphere's plasmon needs ε₁ near −3.5 and a small ε₂.", "From 6.07 eV to 6.44 eV, ε₁ is negative for one polarisation and positive for another, and that is the widest of several such stretches. But to count as hyperbolic it has to be larger in size than ε₂ in both, and no such range is 0.05 eV wide. Within that stretch it comes nearest at 6.34 eV, where ε is −0.25 + 3.9i across c and 0.27 + 4.0i along c.", "The remaining notes are on the crystal's structure and ground state.", "Another structure of this formula, one from Alexandria in space group Cmmm, lies 20 meV per atom below the crystal."]}, "run_times": {"this_property": ["r²SCAN single point with independent-particle optics (6 atoms, 600 k-points, 300-point k-mesh for the optics, 87 bands, k·p interpolation between the k-points): 77 s on 4 vCPUs (Intel Xeon)."]}}